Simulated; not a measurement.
{"formula": "RhAu3Zn7", "space_group": "Cmcm", "property": "optical response and colour of a metal", "method": {"name": "r²SCAN", "program": "dft", "known_error": "In our tests on 21 metals, its reflectance near 633 nm missed the measured one by 4 percentage points in the median, but by 19 to 28 in copper, TiN and AuAl₂, and in an earlier test by 38 in VN."}, "notes": ["The spectrum is that of independent particles, without local fields or spin–orbit coupling. The free electrons' damping isn't calculated, but taken as 0.1 eV. The transitions between bands are smeared by 0.1 eV, and their lifetimes, which would smooth peaks and dips, are left out.", "A reflectance is a flat surface's at normal incidence, and the colour is that of its mirror reflection in daylight. They and ε are means over polarisations. The film is free-standing and has that mean ε, and the sunlight is AM1.5G. The sphere is far smaller than the wavelength, and a value for a range is a mean over photon energy.", "r²SCAN puts the filled d bands of Au too high, so any transitions from them begin too low, in a true metal by some tenths of an eV.", "The lowest plasmon is taken as the first energy at which ε₁ rises through zero with an ε₂ under 2, or under 5 if that zero is sharp. The strongest peak of energy loss can lie far higher. Over 8 eV ε₁ often grazes zero, so the plasmon can be many eV wide, and another zero could have counted. Its energy hasn't been tested against measurement."], "structure": {"cell": {"a": 2.854, "b": 21.483, "c": 11.011}, "sites": [["Rh", "4c", 0, 0.091, 0.25], ["Au", "4c", 0, 0.2371, 0.25], ["Au", "8f", 0, 0.0843, 0.5614], ["Zn", "4c", 0, 0.3712, 0.25], ["Zn", "8f", 0, 0.2104, 0.5718], ["Zn", "8f", 0, 0.3448, 0.6037], ["Zn", "8f", 0, 0.4834, 0.6245]], "relaxed_in": "r²SCAN", "starting_structure": "a calculated one from the Alexandria database"}, "values": {"unscreened_plasma_energy_of_free_electrons_eV": 5.81, "least_unscreened_plasma_energy_over_polarisations_eV": 5.54, "polarisation_of_plasmon_and_onset": "along a", "lowest_plasmon_eV": 11.69, "interband_onset_eV": null, "reflectance_percent": {"450 nm": 63, "550 nm": 66, "633 nm": 71, "650 nm": 72}, "permittivity_at_633_nm": {"ε1": -14, "ε2": 15}, "interband_ε2": {"0.5 eV": 155, "0.75 eV": 70, "1 eV": 38, "1.25 eV": 27, "1.5 eV": 21, "2 eV": 14, "3 eV": 9.8, "5 eV": 5.3}, "plasmonic_quality_−ε1/ε2_at_633_nm": 0.95, "colour_CIELAB": {"L*": 85, "a*": 1, "b*": 3, "C*": 3}, "sunlight_absorbed_by_an_opaque_piece_percent": 25, "daylight_through_a_10_nm_film_percent": 26, "width_of_hyperbolic_range_eV": 0.0, "absorption_of_a_small_sphere_in_water_um2_per_um3": {"400 to 700 nm": 17, "700 to 1350 nm": 2.9}, "mean_interband_ε2_from_800_to_2500_nm": 53}, "ground_state": {"method": "r²SCAN", "program": "dft", "energy_above_hull_meV_per_atom": 65, "magnetic_order": "none"}, "notes_on_the_results": {"notes": ["The free electrons' plasma energy is 5.81 eV (6.3 along a, 5.5 along b and 5.6 along c). The plasmon is given for light polarised along a, where the crystal conducts best. With the transitions between bands, the lowest plasmon lies at 11.69 eV, where that polarisation's ε₁ rises through zero and ε₂, with the free electrons' part, is 1.8.", "For light polarised along a, the ε₂ of the transitions between bands is already over 1 at 0.3 eV, the lowest energy that is looked at, so no onset is given. A clear window, in which it stays under 1 just above the plasmon, is looked for only where the plasmon lies under 5 eV.", "At 633 nm, by axis, ε is −8.3 + 15i along a, −17 + 14i along b and −17 + 16i along c. Depending on the polarisation, it reflects 62% along a, 76% along b and 74% along c, a contrast of 14 points.", "The absorption of a small sphere of it in water has no strong, clear peak between 0.5 and 5 eV, but rises to 99 μm² per μm³ by 5 eV. The sphere's plasmon needs ε₁ near −3.5 and a small ε₂."]}, "run_times": {"this_property": ["r²SCAN single point with independent-particle optics (22 atoms, 180 k-points, 90-point k-mesh for the optics, 275 bands, k·p interpolation between the k-points): 3.0 min on 16 vCPUs (Intel Xeon)."]}}